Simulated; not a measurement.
{"formula": "PdPtAgSn", "space_group": "F-43m", "property": "plasma frequency and Fermi velocity", "method": {"name": "r²SCAN", "program": "The DFT code and BoltzTraP2 26.3.1", "known_error": "In our tests on 28 metals, its plasma frequencies missed the measured ones by 13% in the median and were mostly too high, most of all in the magnets Fe and FeSn, at 1.7 and 2.6 times the measured."}, "notes": ["BoltzTraP2 interpolated the bands from 120 irreducible k-points. The sums over the Fermi surface are at 300 K, without spin–orbit coupling. The plasma frequency is Drude's, unscreened. All electrons are taken to have one mean free path λ, which isn't calculated. Correlations that make electrons heavier are left out."], "values": {"plasma_frequency_eV": 7.49, "rms_fermi_velocity_1e5_m_per_s": 9.95, "resistivity_times_mean_free_path_1e-16_ohm_m2": 8.75}, "structure": {"cell": {"a": 6.456}, "sites": [["Pd", "4a", 0, 0, 0], ["Pt", "4b", 0.5, 0.5, 0.5], ["Ag", "4c", 0.25, 0.25, 0.25], ["Sn", "4d", 0.75, 0.75, 0.75]], "relaxed_in": "r²SCAN", "starting_structure": "a calculated one from the Alexandria database"}, "ground_state": {"method": "r²SCAN", "program": "dft", "energy_above_hull_meV_per_atom": 62, "magnetic_order": "none"}, "notes_on_the_results": {"notes": ["On their own k-mesh, these sums have 0.36 states per eV and atom at the Fermi level."]}, "run_times": {"this_property": ["r²SCAN single point with band energies, 3 runs (4 atoms, 9×9×9 k-mesh): from 8 s (bands at 47 k-points) to 20 s (bands at 320 k-points) on 4 vCPUs (AMD EPYC), summing to 40 s.", "BoltzTraP2, band interpolation and Boltzmann transport, 2 runs (4 atoms, 3 bands): 8 s (47 irreducible k-points) and 9 s (120 irreducible k-points) on 4 vCPUs (AMD EPYC).", "Together these used 3.8 vCPU-minutes."]}}